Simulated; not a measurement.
{"formula": "SrCa2BiP", "space_group": "P4/mmm", "property": "surface energy and band edges", "of": {"face": "(0 0 1)", "terminations": ["SrBi, with Ca2P at 2.86 Å beneath it as cut", "Ca2P, with SrBi at 2.86 Å beneath it as cut"]}, "method": {"name": "r²SCAN+rVV10 on a slab", "program": "dft"}, "notes": ["The cut breaks 13.7 Ca–Bi (3.93 Å) and 3.4 Sr–P (2.86 Å) bonds per nm², for the two new faces together.", "The slab's two sides differ, so its energy and stress are their means, and any pair of numbers is in the order of the terminations.", "The slab is bare and stoichiometric. A learned potential (PET-OMat) chose its cut.", "The values leave out spin–orbit coupling.", "The remaining notes are on the crystal's structure and ground state.", "Without spin–orbit coupling, the gap in r²SCAN+rVV10 of a compound of Pb, Bi or Po can be far wider than the real one, as it is in PbTe and Bi₂Te₃.", "With spin–orbit coupling a gap in r²SCAN+rVV10 is usually too narrow, so it needn't be nearer the real one than the gap without."], "caution": "Some of these results are doubtful; see the notes after them.", "values": {"mean_surface_energy_J_per_m2": null, "ionisation_energy_eV": null, "electron_affinity_eV": null}, "structure": {"cell": {"a": 5.4, "c": 5.719}, "sites": [["Sr", "1a", 0, 0, 0], ["Ca", "2e", 0, 0.5, 0.5], ["Bi", "1c", 0.5, 0.5, 0], ["P", "1b", 0, 0, 0.5]], "relaxed_in": "r²SCAN+rVV10", "starting_structure": "a calculated one from the Alexandria database", "slab": {"atoms": 20, "thickness_A": 22.9, "surface_cell": {"a": 5.4, "b": 5.4, "gamma": 90.0}}}, "ground_state": {"method": "r²SCAN+rVV10", "program": "dft", "energy_above_hull_meV_per_atom": 103, "magnetic_order": "none"}, "notes_on_the_results": {"notes": ["As cut, the slab seems to have an electric field inside, from a polar cut or from charge that passes between its sides, and it wasn't relaxed. Another termination of this face needn't have one. Such a field tilts a slab's levels, and makes its energy depend on its thickness. So its figures are unreliable, and none is given as a value."], "on_the_method": {"known_error": "None applies, since it gives no value."}}, "run_times": {"this_property": ["The learned potential PET-OMat, first guess at the structure, which DFT may not use (5 atoms): 6 s on 4 vCPUs (AMD EPYC).", "The learned potential PET-OMat, screening and relaxations of candidate slabs, 3 runs (at most 128 atoms): from 90 s (1 face) to 6.9 min (12 faces) on 16 vCPUs, summing to 11 min.", "r²SCAN+rVV10 single point, 7 runs: from 11 s (5 atoms, 6×6×6 k-mesh) to 61 s (20 atoms, 36 k-points, cell with vacuum) on 4 vCPUs (Intel Xeon), summing to 3.6 min.", "r²SCAN+rVV10 single point, 11 runs: from 18 s (10 atoms, 126 k-points) to 3.2 min (60 atoms, 9 k-points, cell with vacuum) on 16 vCPUs, summing to 12 min.", "r²SCAN+rVV10 relaxation in a fixed cell, 4 runs (cell with vacuum, 7 steps): from 61 s (40 atoms, 10 k-points) to 2.4 min (60 atoms, 4 k-points) on 16 vCPUs (Intel Xeon), summing to 6.0 min.", "r²SCAN+rVV10 single point with band energies (40 atoms, 18 k-points, bands at 18 k-points, cell with vacuum): 63 s on 16 vCPUs (AMD EPYC).", "r²SCAN+rVV10 single point with band energies, 2 runs (5 atoms, bands at 1 k-point): 8 s (108 k-points) and 8 s (5×5×5 k-mesh) on 4 vCPUs (Intel Xeon).", "HSE06 single point (5 atoms, 5×5×5 k-mesh): 10 s on 16 vCPUs (AMD EPYC).", "Together these used 8.1 vCPU-hours.", "These runs were for 5 cuts of its faces together."]}}